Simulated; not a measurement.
{"formula": "Zn(IO3)(OH)", "space_group": "Cc", "property": "infrared spectrum", "method": {"name": "r²SCAN+rVV10, from the harmonic vibrations at Γ and the Born charges, with the response to a field in r²SCAN", "program": "dft", "known_error": "In our tests of r²SCAN on 200 measured infrared and Raman lines of 41 crystals, half of the frequencies were within 1.6% and nine in ten within 7%, soft ones worst, but no intensity was compared with a measurement."}, "notes": ["By symmetry, the optical modes are 19A′ + 20A″, seen in both Raman and infrared spectra.", "Only a few kinds of bond are examined in naming a mode's motion, so it may also stretch others.", "The lines are at their harmonic, transverse frequencies. Stability away from Γ wasn't calculated. Intensities are areas, averaged over directions and for a mole of the formula as it's written. A relative one has the largest as 100. Brackets give the direction of the field that is absorbed. Only the main shares of the kinetic energy are given.", "Harmonic stretches of bonds to H lie several per cent above the real ones.", "The values leave out spin–orbit coupling.", "The remaining notes are on the crystal's structure and ground state.", "The gap in r²SCAN+rVV10 is typically 20 to 30% too narrow, by our tests."], "caution": "Some of these results are doubtful; see the notes after them.", "structure": {"cell": {"a": 5.522, "b": 11.221, "c": 6.261, "beta": 96.69}, "sites": [["Zn", "4a", 0, 0.0451, 0], ["H", "4a", 0.2035, 0.4356, 0.7538], ["I", "4a", 0.3845, 0.1808, 0.7186], ["O", "4a", 0.1517, 0.343, 0.406], ["O", "4a", 0.1518, 0.1927, 0.9026], ["O", "4a", 0.3267, 0.0278, 0.6291], ["O", "4a", 0.3799, 0.4301, 0.7813]], "relaxed_in": "r²SCAN+rVV10", "starting_structure": "a calculated one from the Materials Project"}, "values": {"infrared_active_lines": 39, "strongest_line_cm-1": 715, "its_intensity_km_per_mol": 578, "total_intensity_km_per_mol": 3201, "highest_polar_longitudinal_frequency_cm-1": 3676, "lines": [{"frequency_cm-1": 32, "symmetry": "A″ (∥ b)", "relative_intensity": 0, "raman_active": true, "kinetic_energy": "O 75%, Zn 21%"}, {"frequency_cm-1": 54, "symmetry": "A′ (⊥ b)", "relative_intensity": 1, "raman_active": true, "kinetic_energy": "I 63%, O 25%"}, {"frequency_cm-1": 75, "symmetry": "A′ (⊥ b)", "relative_intensity": 5, "raman_active": true, "kinetic_energy": "O 81%, Zn 17%"}, {"frequency_cm-1": 82, "symmetry": "A″ (∥ b)", "relative_intensity": 1, "raman_active": true, "kinetic_energy": "Zn 54%, O 32%"}, {"frequency_cm-1": 89, "symmetry": "A″ (∥ b)", "relative_intensity": 1, "raman_active": true, "kinetic_energy": "I 48%, O 34%, Zn 17%"}, {"frequency_cm-1": 107, "symmetry": "A′ (⊥ b)", "relative_intensity": 7, "raman_active": true, "kinetic_energy": "O 46%, Zn 44%"}, {"frequency_cm-1": 111, "symmetry": "A′ (⊥ b)", "relative_intensity": 3, "raman_active": true, "kinetic_energy": "O 50%, Zn 32%, I 19%"}, {"frequency_cm-1": 122, "symmetry": "A″ (∥ b)", "relative_intensity": 0, "raman_active": true, "kinetic_energy": "I 64%, O 32%"}, {"frequency_cm-1": 131, "symmetry": "A′ (⊥ b)", "relative_intensity": 0, "raman_active": true, "kinetic_energy": "Zn 71%, O 17%"}, {"frequency_cm-1": 148, "symmetry": "A″ (∥ b)", "relative_intensity": 2, "raman_active": true, "kinetic_energy": "O 62%, Zn 24%"}, {"frequency_cm-1": 165, "symmetry": "A″ (∥ b)", "relative_intensity": 14, "raman_active": true, "kinetic_energy": "O 52%, Zn 35%"}, {"frequency_cm-1": 175, "symmetry": "A′ (⊥ b)", "relative_intensity": 2, "raman_active": true, "kinetic_energy": "O 77%"}, {"frequency_cm-1": 182, "symmetry": "A″ (∥ b)", "relative_intensity": 2, "raman_active": true, "kinetic_energy": "Zn 41%, O 30%, I 28%"}, {"frequency_cm-1": 214, "symmetry": "A′ (⊥ b)", "relative_intensity": 2, "raman_active": true, "kinetic_energy": "O 60%, I 27%"}, {"frequency_cm-1": 226, "symmetry": "A″ (∥ b)", "relative_intensity": 0, "raman_active": true, "kinetic_energy": "O 83%"}, {"frequency_cm-1": 248, "symmetry": "A′ (⊥ b)", "relative_intensity": 10, "raman_active": true, "kinetic_energy": "O 83%"}, {"frequency_cm-1": 272, "symmetry": "A″ (∥ b)", "relative_intensity": 0, "raman_active": true, "kinetic_energy": "O 63%, Zn 25%"}, {"frequency_cm-1": 302, "symmetry": "A′ (⊥ b)", "relative_intensity": 14, "raman_active": true, "kinetic_energy": "O 84%"}, {"frequency_cm-1": 321, "symmetry": "A″ (∥ b)", "relative_intensity": 0, "raman_active": true, "kinetic_energy": "O 88%"}, {"frequency_cm-1": 351, "symmetry": "A′ (⊥ b)", "relative_intensity": 21, "raman_active": true, "kinetic_energy": "O 77%, Zn 19%"}, {"frequency_cm-1": 360, "symmetry": "A″ (∥ b)", "relative_intensity": 3, "raman_active": true, "kinetic_energy": "O 86%"}, {"frequency_cm-1": 371, "symmetry": "A′ (⊥ b)", "relative_intensity": 7, "raman_active": true, "kinetic_energy": "O 88%"}, {"frequency_cm-1": 387, "symmetry": "A″ (∥ b)", "relative_intensity": 52, "raman_active": true, "kinetic_energy": "O 75%, Zn 21%"}, {"frequency_cm-1": 423, "symmetry": "A′ (⊥ b)", "relative_intensity": 0, "raman_active": true, "kinetic_energy": "O 96%"}, {"frequency_cm-1": 431, "symmetry": "A″ (∥ b)", "relative_intensity": 0, "raman_active": true, "kinetic_energy": "O 84%"}, {"frequency_cm-1": 496, "symmetry": "A″ (∥ b)", "relative_intensity": 4, "raman_active": true, "kinetic_energy": "O 88%", "motion": "shifts OH groups"}, {"frequency_cm-1": 497, "symmetry": "A′ (⊥ b)", "relative_intensity": 21, "raman_active": true, "kinetic_energy": "O 79%", "motion": "shifts OH groups"}, {"frequency_cm-1": 715, "symmetry": "A′ (⊥ b)", "relative_intensity": 100, "raman_active": true, "kinetic_energy": "O 76%", "motion": "stretches I–O"}, {"frequency_cm-1": 733, "symmetry": "A″ (∥ b)", "relative_intensity": 9, "raman_active": true, "kinetic_energy": "O 56%, H 38%", "motion": "stretches I–O"}, {"frequency_cm-1": 748, "symmetry": "A′ (⊥ b)", "relative_intensity": 31, "raman_active": true, "kinetic_energy": "H 66%, O 29%", "motion": "turns OH groups"}, {"frequency_cm-1": 762, "symmetry": "A″ (∥ b)", "relative_intensity": 68, "raman_active": true, "kinetic_energy": "O 78%", "motion": "stretches I–O"}, {"frequency_cm-1": 769, "symmetry": "A″ (∥ b)", "relative_intensity": 0, "raman_active": true, "kinetic_energy": "O 50%, H 41%", "motion": "stretches I–O"}, {"frequency_cm-1": 774, "symmetry": "A′ (⊥ b)", "relative_intensity": 41, "raman_active": true, "kinetic_energy": "O 79%", "motion": "stretches I–O"}, {"frequency_cm-1": 801, "symmetry": "A′ (⊥ b)", "relative_intensity": 44, "raman_active": true, "kinetic_energy": "O 90%", "motion": "stretches I–O"}, {"frequency_cm-1": 828, "symmetry": "A″ (∥ b)", "relative_intensity": 1, "raman_active": true, "kinetic_energy": "O 87%", "motion": "stretches I–O"}, {"frequency_cm-1": 916, "symmetry": "A′ (⊥ b)", "relative_intensity": 27, "raman_active": true, "kinetic_energy": "H 92%", "motion": "turns OH groups"}, {"frequency_cm-1": 952, "symmetry": "A″ (∥ b)", "relative_intensity": 8, "raman_active": true, "kinetic_energy": "H 86%", "motion": "turns OH groups"}, {"frequency_cm-1": 3670, "symmetry": "A″ (∥ b)", "relative_intensity": 6, "raman_active": true, "kinetic_energy": "H 94%", "motion": "stretches O–H"}, {"frequency_cm-1": 3671, "symmetry": "A′ (⊥ b)", "relative_intensity": 41, "raman_active": true, "kinetic_energy": "H 94%", "motion": "stretches O–H"}]}, "ground_state": {"method": "r²SCAN+rVV10", "program": "dft", "energy_above_hull_meV_per_atom": 56, "magnetic_order": "none"}, "notes_on_the_results": {"notes": ["The Born charges, as means over directions and each element's atoms, are 2.30 for Zn, 0.40 for H, 3.42 for I and −1.53 for O. A line's dipole needn't follow from the mean Born charges, since their principal values run from −2.82 to −0.75 for O.", "The stiffness against its softest strain is too small, or too uncertain, to tell whether the structure is mechanically stable.", "The remaining notes are on the crystal's structure and ground state.", "Another structure of this formula, in space group Cc too but with its atoms arranged differently, lies 6 meV per atom below the crystal."]}, "run_times": {"this_property": ["r²SCAN+rVV10 finite-difference Γ-point phonons with their ground state (14 atoms, 48 k-points): 93 s on 16 vCPUs (AMD EPYC).", "r²SCAN DFPT permittivity and Born charges with their ground state (14 atoms, 48 k-points, further k-points of its own for the field's response): 12 s on 16 vCPUs (AMD EPYC).", "Together these used 28 vCPU-minutes."]}}